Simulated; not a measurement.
{"formula": "KPb2CeSe4", "space_group": "P2/m", "property": "relaxed structure and formation energy", "method": {"name": "r²SCAN+rVV10", "program": "dft"}, "notes": ["A learned potential took the relaxation's first steps, and DFT finished it. No distortion of lower symmetry was looked for, except any that an order of spins or orbitals brings, so the crystal may be unstable against one.", "The values with spin–orbit coupling rest on a further run, with no atom moved and the spins started along c. All the others leave it out. In our tests on four compounds of Pb, formation energies lay 0.12 eV per atom below measured enthalpies on average without the coupling, and 0.03 below with it.", "The hull is built from a list of measured and predicted phases of these elements, in the same method. Most of those were relaxed by a learned potential and then loosely by DFT, which in a few left the potential's cell as it was.", "Without spin–orbit coupling, which lowers free atoms of Tl, Pb, Bi and Po, the cohesive energy is too high.", "A label such as Pb1 counts that element's sites, in the structure's order.", "The formation energy is relative to bcc K, fcc Pb, fcc Ce and trigonal Se.", "Our list of phases has no other structure of this formula, so none was compared.", "r²SCAN leaves the 4f electron of trivalent Ce at the Fermi level, which can make an insulator a metal. A partly filled 4f shell has several states in r²SCAN, and a calculation can end in one that is up to 0.1 eV per atom above the lowest.", "Its gap is called direct or indirect in the zone of the magnetic cell, which is twice as large as the crystal's primitive cell and folds its bands.", "With spin–orbit coupling a gap in r²SCAN+rVV10 is usually too narrow, so it needn't be nearer the real one than the gap without.", "r²SCAN+rVV10 can choose the wrong magnetic order, or give one to a crystal that really has none.", "The moment on Ce is the spin alone, without the orbital moment, which opposes the spin and is usually larger."], "caution": "Some of these results are doubtful; see the notes after them.", "structure": {"cell": {"a": 7.571, "b": 4.364, "c": 7.557, "beta": 108.56}, "sites": [["K", "1a", 0, 0, 0], ["Pb", "1e", 0.5, 0.5, 0], ["Pb", "1g", 0.5, 0, 0.5], ["Ce", "1f", 0, 0.5, 0.5], ["Se", "2m", 0.2435, 0, 0.7356], ["Se", "2n", 0.2521, 0.5, 0.2685]], "relaxed_in": "r²SCAN+rVV10", "before_relaxation": {"source": "a calculated one from the Alexandria database", "space_group": "P2/m", "cell": {"a": 7.636, "b": 4.392, "c": 7.66, "beta": 108.38}, "sites": [["K", "1a", 0, 0, 0], ["Pb", "1e", 0.5, 0.5, 0], ["Pb", "1g", 0.5, 0, 0.5], ["Ce", "1f", 0, 0.5, 0.5], ["Se", "2m", 0.2413, 0, 0.7323], ["Se", "2n", 0.2513, 0.5, 0.2717]]}}, "values": {"formation_energy_eV_per_atom": -1.286, "energy_above_hull_meV_per_atom": 62, "cohesive_energy_eV_per_atom": 4.07, "band_gap_eV": 0.99, "gap_is_direct": true, "least_direct_gap_eV": 0.99, "density_g_per_cm3": 6.38, "volume_Å3_per_atom": 29.59, "magnetic_order": "antiferromagnetic", "kind_of_order_is_decided_in_this_method": false, "net_moment_μB_per_formula_unit": 0.0, "formation_energy_with_spin_orbit_eV_per_atom": -1.227, "band_gap_with_spin_orbit_eV": 0.66, "dimensions_of_bonding": 3, "is_polar": false, "nearest_neighbours_Å": {"Ce–Se": 2.97, "Pb–Se": 3.02, "K–Se": 3.12}, "neighbours": {"K": "6 Se (2 at 3.12 and 4 at 3.17 Å) [KSe₆ octahedron, angles 87 to 93°]", "Pb1": "6 Se at 3.17 Å [PbSe₆ octahedron, angles 87 to 93°]", "Pb2": "6 Se (2 at 3.02 and 4 at 3.04 Å) [PbSe₆ octahedron, angles 87 to 93°]", "Ce": "6 Se (2 at 2.97 and 4 at 3.04 Å) [CeSe₆ octahedron]", "Se1": "3 Pb (1 at 3.02 and 2 at 3.17 Å), 2 Ce at 3.04 Å and 1 K at 3.12 Å", "Se2": "1 Ce at 2.97 Å, 3 Pb (2 at 3.04 and 1 at 3.17 Å) and 2 K at 3.17 Å"}, "lowest_mixture_of_other_formulas": [{"formula": "PbSe", "space_group": "Fm-3m", "share_of_atoms": 0.5, "formation_energy_eV_per_atom": -0.669, "structure_is_from": "the Materials Project"}, {"formula": "KCeSe2", "space_group": "R-3m", "share_of_atoms": 0.5, "formation_energy_eV_per_atom": -2.028, "structure_is_by_analogy": true}], "energy_above_that_mixture_meV_per_atom": 62}, "notes_on_the_results": {"notes": ["Through its 6 Se, Pb1 shares edges with 6 Pb and 2 Ce, and corners with 6 Ce. Through its 6 Se, Pb2 shares edges with 6 Pb and 4 Ce. Through its 6 Se, Ce shares edges with 6 Pb and 2 Ce, and corners with 6 Pb. That count leaves out K.", "The magnetic order is undecided, since the states that were compared may fill their orbitals differently.", "Beside the open 4f shell of trivalent Ce, the gap in r²SCAN+rVV10 usually opens at the 4f levels, and one of this size was typically a third of HSE06's in our tests.", "A run with spin–orbit coupling can settle in several states, so it was started both afresh and from the saved density of a run without the coupling. The start from the density gives the values with the coupling, since it ended 147 meV per Ce atom below the fresh start, which had a gap of 0.39 eV. These starts can't rule out a still lower state. Each run that read the density was on the DFT code, and its time includes a repeat of the run that saved it."], "on_the_method": {"known_error": "On compounds with a large volume per atom in our tests, it missed measured formation enthalpies by 0.06 eV per atom and volumes by 1.7% on average. Its competing phases and elements may have used any of our builds. Put on one zero, their energies agreed within 0.13 meV per atom in nine of ten, but about one magnetic run in fifty ended in another state."}}, "run_times": {"relaxation_and_ground_state": ["The learned potential PET-MAD, first guess at the structure, which DFT may not use (8 atoms): 18 s on 4 vCPUs (Intel Xeon).", "r²SCAN+rVV10 single point, 5 runs (8 atoms, spin-polarised): from 55 s (80 k-points, light settings) to 1.8 min (36 k-points) on 4 vCPUs (Intel Xeon), summing to 6.0 min.", "r²SCAN+rVV10 single point, 9 runs (spin-polarised): from 29 s (16 atoms, 40 k-points, light settings) to 99 s (8 atoms, 256 k-points) on 16 vCPUs (Intel Xeon), summing to 8.1 min.", "r²SCAN+rVV10 relaxation, 3 runs (spin-polarised): from 2.4 min (16 atoms, 75 k-points, 4 steps) to 4.5 min (8 atoms, 150 k-points, 5 steps) on 16 vCPUs (Intel Xeon), summing to 10 min.", "r²SCAN+rVV10 single point (8 atoms, 80 k-points, light settings): 12 s on 4 vCPUs (Intel Xeon).", "r²SCAN+rVV10 single point with band energies, 4 runs (16 atoms, spin-polarised): from 56 s (75 k-points, bands at 38 k-points) to 91 s (75 k-points, bands at 70 k-points) on 16 vCPUs (Intel Xeon), summing to 5.2 min.", "r²SCAN+rVV10+SOC single point with band energies, 2 runs (16 atoms, 3×3×3 k-mesh): 7.7 min (bands at 12 k-points) and 23 min (with a search for the band edges over many further k-points) on 16 vCPUs (Intel Xeon).", "r²SCAN+rVV10+SOC single point with band energies, 2 runs (16 atoms, 3×3×3 k-mesh): 20 min (bands at 12 k-points) and 79 min (with a search for the band edges over many further k-points) on 4 vCPUs (Intel Xeon).", "Together these used 22 vCPU-hours."]}}